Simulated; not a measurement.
{"formula": "Pd2CuZn5", "space_group": "I4/mmm", "property": "electric field gradients and quadrupole couplings", "method": {"name": "r²SCAN", "program": "our DFT code", "known_error": "In our tests on 74 crystals, 83 quadrupole couplings of various elements lay typically 10% from the measured ones, and within 25% four times in five, though small ones can be far off."}, "notes": ["The gradients are for atoms at rest. Vzz is the tensor's principal value of largest size. A coupling is the size of eQVzz/h, for the isotope's tabulated quadrupole moment Q (Stone, IAEA, INDC(NDS)-0833, 2021). A site's number counts its element's sites in the structure's order.", "The gradient at Pd is what is left of large parts that cancel. In our repeats of gradients over 0.3 × 10²¹ V/m² that passed our other checks, our DFT code's and VASP's sizes differed by over a quarter at 3 of 36 sites of Pd and 12 of 55 of Pt."], "caution": "Some of these results are doubtful; see the notes after them.", "values": {"sites": {"Pd": {"Vzz_1e21_V_per_m2": 1.64, "asymmetry": 0.0, "isotope": "105Pd", "quadrupole_coupling_size_MHz": 26.2, "highest_NQR_line_MHz": 7.85}, "Cu": {"Vzz_1e21_V_per_m2": -2.03, "asymmetry": 0.0, "Vzz_axis": "along c", "isotope": "63Cu", "quadrupole_coupling_size_MHz": 10.8, "highest_NQR_line_MHz": 5.41}, "Zn1": {"Vzz_1e21_V_per_m2": -1.11, "asymmetry": 0.0, "isotope": "67Zn", "quadrupole_coupling_size_MHz": 3.27, "highest_NQR_line_MHz": 0.981}, "Zn2": {"Vzz_1e21_V_per_m2": 0.68, "asymmetry": 0.69, "isotope": "67Zn", "quadrupole_coupling_size_MHz": 2.0, "highest_NQR_line_MHz": 0.558}}}, "structure": {"cell": {"a": 4.322, "c": 11.651}, "sites": [["Pd", "4e", 0, 0, 0.2507], ["Cu", "2a", 0, 0, 0], ["Zn", "2b", 0, 0, 0.5], ["Zn", "8g", 0, 0.5, 0.1229]], "relaxed_in": "r²SCAN", "starting_structure": "a calculated one from the Alexandria database"}, "ground_state": {"method": "r²SCAN", "program": "our DFT code", "energy_above_hull_meV_per_atom": 53, "magnetic_order": "none"}, "notes_on_the_results": {"notes": ["By Löwdin's projections, Cu's d orbitals hold 9.83 electrons, and dxy + dx²−y² − (dxz + dyz)/2 − dz² is −0.01, with z along the axis of Vzz. These counts move charge from anions to cations, so they compare only between sites with like neighbours, and to about 0.03 electron. A positive imbalance makes Vzz more positive, but uneven p orbitals, which aren't counted, often outweigh it.", "At Pd, Zn1 and Zn2, a coarser mesh of k-points may change the gradient by up to a quarter, or by 0.04 × 10²¹ V/m² where it is small."]}, "run_times": {"this_property": ["Our DFT code, r²SCAN single point with electric field gradients (8 atoms, 4,000 k-points): 21 s on 16 vCPUs (AMD EPYC).", "Our DFT code, r²SCAN single point with electric field gradients (8 atoms, 1,728 k-points): 28 s on 4 vCPUs (AMD EPYC).", "Our DFT code, r²SCAN single point (8 atoms, 864 k-points): 27 s on 4 vCPUs (AMD EPYC).", "Together these used 9.3 vCPU-minutes."]}}